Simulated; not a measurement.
{"formula": "K2CePu2S6", "space_group": "C2/m", "property": "relaxed structure and formation energy", "method": {"name": "r²SCAN+rVV10", "program": "dft", "known_error": "On compounds of Pa to Cm in our tests, with or without rVV10, it missed over 50 measured formation enthalpies by 0.07 to 0.08 eV per atom and 147 volumes by 2.2% on average."}, "notes": ["A learned potential took the relaxation's first steps, and DFT finished it. No distortion of lower symmetry was looked for, except any that an order of spins or orbitals brings, so the crystal may be unstable against one.", "The values with spin–orbit coupling rest on a further run, with no atom moved and the spins started along c. All the others leave it out. With Pa to Cm we haven't tested the coupling's effect on the formation energy against measurement, and it can differ much between functionals and between programs.", "The hull is built from a list of measured and predicted phases of these elements, in the same method. Most of those were relaxed by a learned potential and then loosely by DFT, which in a few left the potential's cell as it was.", "In our tests the cohesive energies of Th to Cm missed by up to 1 eV per atom.", "The density takes Pu's mass number as 244.", "The states at the Fermi level are averaged over about 0.1 eV.", "A label such as S1 counts that element's sites, in the structure's order.", "The formation energy is relative to bcc K, fcc Ce, distorted δ-Pu (not its usual form, antiferromagnetic in r²SCAN+rVV10, unlike the real metal) and orthorhombic S₈.", "Our list of phases has no other structure of this formula, so none was compared.", "r²SCAN leaves the 4f electron of trivalent Ce at the Fermi level, which can make an insulator a metal. A partly filled 4f shell has several states in r²SCAN, and a calculation can end in one that is up to 0.1 eV per atom above the lowest.", "A partly filled 5f shell has several states in r²SCAN, and a calculation can end in one that is up to 0.1 eV per atom above the lowest, with another gap and another ranking of the magnetic orders.", "The moments on plutonium are the spins alone, without the orbital moment, which opposes the spin and is usually as large or larger. The real moments on plutonium, and their order, may be quite different, or they may vanish. With five 5f electrons plutonium's real moment is about 1 μB at most, and with six it is zero, so a larger spin here doesn't mean a larger real moment.", "Plutonium has no stable isotope, so this crystal is radioactive.", "r²SCAN+rVV10 can give a metal moments that are too large, or that the real one lacks, and can choose the wrong order.", "The moment on Ce is the spin alone, without the orbital moment, which opposes the spin and is usually larger."], "caution": "Some of these results are doubtful; see the notes after them.", "values": {"formation_energy_eV_per_atom": -1.979, "energy_above_hull_meV_per_atom": 28, "cohesive_energy_eV_per_atom": 4.89, "band_gap_eV": 0.0, "states_at_fermi_level_per_eV_per_atom": 0.89, "unenhanced_sommerfeld_coefficient_mJ_per_K2_per_mol_of_atoms": 2.1, "density_g_per_cm3": 4.67, "volume_Å3_per_atom": 29.05, "magnetic_order": "ferromagnetic", "kind_of_order_is_decided_in_this_method": true, "net_moment_μB_per_formula_unit": 10.0, "formation_energy_with_spin_orbit_eV_per_atom": -1.975, "band_gap_with_spin_orbit_eV": 0.0, "states_at_fermi_level_with_spin_orbit_per_eV_per_atom": 0.65, "dimensions_of_bonding": 3, "is_polar": false, "nearest_neighbours_Å": {"Pu–S": 2.75, "Ce–S": 2.78, "K–S": 3.2}, "neighbours": {"K": "6 S (2 at 3.20 and 4 at 3.23 Å) [KS₆ octahedron, angles 77 to 104°]", "Ce": "6 S (2 at 2.78 and 4 at 2.82 Å) [CeS₆ octahedron, angles 84 to 96°]", "Pu": "6 S (2 at 2.75, 2 at 2.77 and 2 at 2.78 Å) [PuS₆ octahedron, angles 83 to 97°]", "S1": "2 Pu at 2.78 Å, 1 Ce at 2.78 Å and 2 K at 3.23 Å", "S2": "2 Pu at 2.75 and 2.77 Å, 1 Ce at 2.82 Å and 2 K at 3.20 and 3.23 Å"}, "lowest_mixture_of_other_formulas": [{"formula": "KPuS2", "space_group": "R-3m", "share_of_atoms": 0.519, "formation_energy_eV_per_atom": -1.972, "structure_is_by_analogy": true}, {"formula": "Ce2PuS5", "space_group": "Pnma", "share_of_atoms": 0.208, "formation_energy_eV_per_atom": -2.241, "structure_is_by_analogy": true}, {"formula": "KCeS2", "space_group": "R-3m", "share_of_atoms": 0.156, "formation_energy_eV_per_atom": -2.144, "structure_is_from": "the Materials Project"}, {"formula": "KPu2S6", "space_group": "Immm", "share_of_atoms": 0.117, "formation_energy_eV_per_atom": -1.563, "structure_is_by_analogy": true}], "energy_above_that_mixture_meV_per_atom": 28}, "structure": {"cell": {"a": 7.15, "b": 12.22, "c": 7.665, "beta": 107.38}, "sites": [["K", "4g", 0, 0.1674, 0], ["Ce", "2c", 0, 0, 0.5], ["Pu", "4h", 0, 0.3352, 0.5], ["S", "4i", 0.2649, 0, 0.2978], ["S", "8j", 0.2331, 0.1714, 0.6977]], "relaxed_in": "r²SCAN+rVV10", "before_relaxation": {"source": "a calculated one from the Alexandria database", "space_group": "C2/m", "cell": {"a": 7.074, "b": 12.296, "c": 7.819, "beta": 107.54}, "sites": [["K", "4g", 0, 0.1671, 0], ["Ce", "2c", 0, 0, 0.5], ["Pu", "4h", 0, 0.3343, 0.5], ["S", "4i", 0.2703, 0, 0.3062], ["S", "8j", 0.2309, 0.1704, 0.6926]]}}, "notes_on_the_results": {"notes": ["Through its 6 S, Ce shares edges with 6 Pu. Through its 6 S, Pu shares edges with 3 Ce and 3 Pu. That count leaves out K.", "Any gap is under 0.05 eV, as the valence and conduction bands touch or nearly do. r²SCAN puts the filled 5f levels of plutonium too high and the empty ones too low, which can close a gap, and then makes its magnetic order unreliable.", "Spin–orbit coupling's change in the states at the Fermi level is so large that it may come from a sharp peak in the density of states, and is then unreliable."]}, "run_times": {"relaxation_and_ground_state": ["The learned potential PET-OMat, first guess at the structure, which DFT may not use (11 atoms): 7 s on 4 vCPUs (Intel Xeon).", "r²SCAN+rVV10 single point (11 atoms, 30 k-points, spin-polarised): 2.8 min on 4 vCPUs (Intel Xeon).", "r²SCAN+rVV10 single point, 49 runs: from 39 s (11 atoms, 180 k-points, spin-polarised, light settings) to 54 min (22 atoms, 144 k-points, spin-polarised) on 16 vCPUs, summing to 5.3 h.", "r²SCAN+rVV10 single point, 6 runs (22 atoms, spin-polarised): from 5.8 min (90 k-points, light settings) to 46 min (144 k-points) on 32 vCPUs, summing to 2.5 h.", "r²SCAN+rVV10 relaxation, with its SCF unconverged, 6 runs (spin-polarised): from 3.6 min (11 atoms, 135 k-points) to 9.6 min (22 atoms, 144 k-points) on 16 vCPUs (Intel Xeon), summing to 42 min.", "r²SCAN+rVV10 relaxation, 8 runs (spin-polarised): from 3.2 min (11 atoms, 135 k-points, 2 steps) to 14 min (11 atoms, 135 k-points, 6 steps) on 16 vCPUs, summing to 55 min.", "r²SCAN+rVV10 relaxation, 5 runs (spin-polarised): from 16 min (11 atoms, 288 k-points, 6 steps) to 64 min (22 atoms, 144 k-points, 6 steps) on 32 vCPUs, summing to 2.4 h.", "r²SCAN+rVV10 single point, with its SCF unconverged, 6 runs (spin-polarised): from 2.8 min (11 atoms, 160 k-points, light settings) to 19 min (22 atoms, 144 k-points) on 16 vCPUs (Intel Xeon), summing to 48 min.", "r²SCAN+rVV10 single point with band energies, 3 runs (11 atoms, 294 k-points, spin-polarised): from 3.3 min (bands at 30 k-points) to 8.9 min (bands at 209 k-points) on 16 vCPUs (Intel Xeon), summing to 17 min.", "r²SCAN+rVV10 single point with density of states (11 atoms, 63 k-points, 504-point k-mesh for the density of states, spin-polarised): 94 s on 16 vCPUs (Intel Xeon).", "r²SCAN+rVV10+SOC single point with density of states (11 atoms, 63 k-points, 504-point k-mesh for the density of states): 22 min on 16 vCPUs (Intel Xeon).", "Together these used 293 vCPU-hours."]}}